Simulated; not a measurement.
{"formula": "CsTl2PuI6", "space_group": "P1", "property": "effective masses", "method": {"name": "r²SCAN+rVV10 without spin–orbit coupling or phonons, as the bare bands' conductivity masses, averaged over each edge's carriers at 300 K", "program": "The DFT code and BoltzTraP2 26.3.1"}, "notes": ["A carrier's mass is the harmonic mean over directions.", "The distance to the next band is the least at one k-point, among the states within 0.1 eV of the edge.", "A density-of-states mass is that of one band with both spins which would hold as many carriers.", "The moments are held in their order, which a real crystal may have lost at 300 K. Another order, even of nearly the same energy, can halve or double a heavy mass.", "Values are capped at 50 mₑ. A heavier mass is only rough, and the interpolation's noise can make it far too light.", "In reality an actinide's 5f bands are much changed by spin–orbit coupling and by correlation, which are left out, so the figures for any edge that is made of them are only a rough guide.", "Coordinates of k are in the reciprocal axes of the conventional cell.", "The remaining notes are on the crystal's structure and ground state.", "A partly filled 5f shell has several states in r²SCAN, and a calculation can end in one that is up to 0.1 eV per atom above the lowest, with another gap and another ranking of the magnetic orders. An order of the 5f electrons can distort a crystal far more here than it really does: in our tests it strained a cubic one by 3.5%.", "r²SCAN puts the filled 5f levels of plutonium too high and the empty ones too low, so the real gap may be much wider than r²SCAN's, as it was by 1.5 to 2 eV in our tests of three dioxides.", "With spin–orbit coupling a gap in r²SCAN+rVV10 is usually too narrow, so it needn't be nearer the real one than the gap without.", "r²SCAN+rVV10 can choose the wrong magnetic order, or give one to a crystal that really has none."], "caution": "Some of these results are doubtful; see the notes after them.", "structure": {"cell": {"a": 8.71, "b": 8.97, "c": 12.502, "alpha": 93.29, "beta": 90.82, "gamma": 90.27}, "sites": [["Cs", "1a", 0, 0, 0], ["Cs", "1a", 0.4822, 0.5175, 0.5015], ["Tl", "1a", 0.4877, 0.9144, 0.3027], ["Tl", "1a", 0.4999, 0.9585, 0.7784], ["Tl", "1a", 0.9842, 0.466, 0.2783], ["Tl", "1a", 0.9918, 0.4013, 0.8079], ["Pu", "1a", 0.4934, 0.5595, 0.9761], ["Pu", "1a", 0.9909, 0.0689, 0.4765], ["I", "1a", 0.0787, 0.3997, 0.5445], ["I", "1a", 0.1659, 0.1227, 0.2664], ["I", "1a", 0.2239, 0.7053, 0.8514], ["I", "1a", 0.2868, 0.9055, 0.5423], ["I", "1a", 0.3299, 0.2586, 0.9147], ["I", "1a", 0.3556, 0.5625, 0.2031], ["I", "1a", 0.595, 0.8858, 0.042], ["I", "1a", 0.6736, 0.6072, 0.7666], ["I", "1a", 0.713, 0.2171, 0.3644], ["I", "1a", 0.7805, 0.3806, 0.0437], ["I", "1a", 0.8197, 0.7706, 0.4149], ["I", "1a", 0.8688, 0.0517, 0.7067]], "relaxed_in": "r²SCAN+rVV10", "starting_structure": "a calculated one from the Alexandria database"}, "values": {"electron_mass_mₑ": "over 50", "electron_masses_by_direction_mₑ": {"at 9° from b": "over 50", "at 9° from the normal to the bc plane": "over 50", "normal to the ab plane": "over 50"}, "electron_density_of_states_mass_mₑ": 19, "effective_density_of_conduction_states_at_300_K_per_cm3": 2e+21, "conduction_bottom_at": "zone-boundary point k = (0, 0.5, 0)", "distance_to_the_next_conduction_band_of_its_spin_eV": 0.01, "distance_to_the_conduction_bottom_of_the_other_spin_eV": 0.0, "hole_mass_mₑ": "over 50", "hole_masses_by_direction_mₑ": {"at 3° from b": "over 50", "at 5° from a": "over 50", "at 3° from the normal to the ab plane": "over 50"}, "hole_density_of_states_mass_mₑ": 16, "effective_density_of_valence_states_at_300_K_per_cm3": 1.6e+21, "valence_top_at": "Γ", "distance_to_the_next_valence_band_of_its_spin_eV": 0.1, "distance_to_the_valence_top_of_the_other_spin_eV": 0.0}, "ground_state": {"method": "r²SCAN+rVV10", "program": "dft", "energy_above_hull_meV_per_atom": 53, "magnetic_order": "ferrimagnetic", "kind_of_order_is_decided_in_this_method": false}, "notes_on_the_results": {"notes": ["The conduction band comes within 0.02 eV of its bottom at the zone-boundary point k = (0.5, 0, −0.5) too.", "Electrons, whose edge lies at the zone-boundary point k = (0, 0.5, 0): 200 mₑ at 9° from b, 430 at 9° from the normal to the bc plane and 2000 normal to the ab plane, with a harmonic mean of 380. Their band comes within 0.02 eV of that edge at the zone-boundary point k = (0.5, 0, −0.5), where the gap counts as direct. Their density-of-states mass, that of one band with both spins which would hold as many carriers as all their valleys do, is 18.6 mₑ. At the edge's own wavevector, the next band of its spin lies 0.04 eV higher. Among the states within 0.1 eV of the edge, that vertical distance falls to about 0.01 eV. The other spin's edge lies at about the same level.", "The valence band comes within 0.02 eV of its top at the zone-boundary point k = (0.5, 0, −0.5) too.", "Holes, whose edge lies at Γ: 570 mₑ at 3° from b, 1100 at 5° from a and 4400 at 3° from the normal to the ab plane, with a harmonic mean of 1000. Their band comes within 0.02 eV of that edge at the zone-boundary point k = (0.5, 0, −0.5), where the gap counts as direct. Their density-of-states mass, that of one band with both spins which would hold as many carriers as all their valleys do, is 16.2 mₑ. At the edge's own wavevector, the next band of its spin lies 0.10 eV lower. Among the states within 0.1 eV of the edge, that vertical distance is no smaller. The other spin's edge lies at about the same level.", "HSE06 puts the conduction bottom at zone-boundary point k = (0.5, 0, −0.5), so the electrons' masses may differ from these.", "The gap of these bands, 1.03 eV, is well under HSE06's, 2.49, so their edges may be other states than the real ones, or have other shapes.", "The remaining notes are on the crystal's structure and ground state.", "The crystal's relaxation began in space group R3 with 10 atoms in the primitive cell, and didn't keep that symmetry.", "The ground state's moments on plutonium are the spins alone, without the orbital moments that spin–orbit coupling brings. The real moments on plutonium, and their order, may be quite different, or they may vanish.", "Its opposed Pu moments are equal, as in an antiferromagnet, and it counts as ferrimagnetic only because no symmetry relates their sites.", "The ground state's band edges weren't searched for again with spin–orbit coupling, so its gap with that may be too wide."], "on_the_method": {"known_error": "We have no test on magnets or on bands as narrow as its electrons' and holes', whose masses depend strongly on the functional, and whose real carriers often hop as small polarons."}}, "run_times": {"this_property": ["r²SCAN+rVV10 single point with band energies, 4 runs (20 atoms, 54 k-points, spin-polarised): from 29 min (bands at 47 k-points) to 50 min (bands at 320 k-points) on 16 vCPUs (Intel Xeon), summing to 2.8 h.", "BoltzTraP2, band interpolation and Boltzmann transport (20 atoms, 12 bands, 38 irreducible k-points): 2 s on 4 vCPUs (AMD EPYC).", "Together these used 45 vCPU-hours."]}}